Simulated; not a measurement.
{"film": "amorphous Ga–Zn oxide (Ga:Zn = 2:1)", "defect": "an added O₂ molecule", "series": "O₂ molecules in amorphous Ga–Zn oxide (Ga:Zn = 2:1), from site to site", "method": "Plane-wave PAW DFT in our DFT code, at the one k-point (¼, ¼, ¼) and at the film's own fixed lattice. r²SCAN found the structures, with the middle of a smooth cutoff at 330 eV in the searches and then at 540 eV. HSE06, DD-PBE0 and HISS are single points at those structures, at 510 eV. DD-PBE0 has 1/ε∞ = 0.313 of exact exchange, by the film's calculated ε∞, and HISS is a double range-separated hybrid. An even number of electrons was relaxed without spin, and then tested for a lower magnetic state in r²SCAN, but not in the hybrids. \"HSE06, relaxed\" is no single point, but has each structure converged again in HSE06. At each charge DFT relaxed starting structures about the site. Where a first round of those gave a form of the wanted sort, with an even number of electrons, a learned potential proposed more. The lowest form of that sort was taken, which needn't be the lowest in the cell. Where hops were searched, it then settled, step by step, into any lower minimum that it reaches with its charge kept, either over less than 0.2 eV or, if that minimum is no hop away, by a way no higher than its lowest hop. The film wasn't annealed about it. The two added O stay bonded: as a molecule at 0, a superoxide at −1 and a peroxide at −2. Unlike other even forms, the molecule was relaxed with spin, as a triplet, and has to keep at least 1.4 of its spin of 2 on its own atoms. Two separate added O may lie lower, and so may the charge −4, as two oxide ions. The first starts lay within about 3.5 Å of the chosen O, and were followed wherever they relaxed to. No dispersion correction was added, which would lower a molecule's energy in the film. Its turning and rattling are treated as harmonic vibrations, which is crude in a wide void. A formation energy has the Fermi level at the same method's conduction edge, counts O from ½O₂ at rest, and has Kumagai and Oba's correction for a charge's images. A level (q/q′) is the Fermi level at which those charges' lowest forms tie. Unless they say otherwise, levels are counted from the same method's conduction edge in the perfect cell, with its atoms at rest, so a positive one is in the band. The valence edge is that cell's highest filled level, and a level under it means that the holes would rather be in the band. Two charges' forms may lie at different places, and what is calculated from both then includes the energy of that move. The edges are from a 2×2×2 mesh through Γ. Electrons that spread over more than a quarter of the atoms are the band's, and give no value. Atoms' charges and spins, lengths and harmonic wavenumbers are r²SCAN's, the last with all but the defect's own atoms held. A free energy adds the ideal gases, those atoms' modes and an O₂'s spin states, less the chosen O's three modes for each O of the film that those atoms include or replace, and no other change in the film's vibrations or edges. To see whether the glass itself had relaxed, each of r²SCAN's forms was undone and relaxed, which can miss a gain. A form one hop away wasn't, and may include one. It's the end of a hop that was recorded, and others may end lower. In, Ga and Zn count as bonded to O, F or N within 2.65, 2.35 and 2.5 Å, and to Cl within 0.35 more. Two anions are bonded within 2.1 Å, or 2.3 with Cl. A metal's count of O leaves out an added O₂. Its bond to O is broken or made if it passes that length by 0.15 Å on both sides. Coordinates are in Å from the middle of the defect's anions, or from the O that has most of a lone hole, as are a form's distances to the chosen site and to other forms. The film's change leaves out any atom that is added or taken out, with its bonds.", "film's_making": "The film is modelled by 8 cubic, periodic and stoichiometric cells of 168 atoms, with no surface and no hydrogen of their own. A learned potential cooled each from a melt, at 10 K/ps from 1,900 to 700 K, at no pressure. r²SCAN relaxed the cells to zero pressure, though a cube keeps a shear stress of about 1 GPa, and aged them: it put a vacancy (neutral, and +2) or a proton at each O, or a hydride beside each metal atom, relaxed, undid that and relaxed again, and kept any form that was over 0.04 eV lower with no O–O or metal–metal bond. A wider search can still find lower ones. A sputtered or ALD film isn't made so, and its structure may differ.", "known_errors": "At 30 sites of ten such defects in three compositions, r²SCAN's search was repeated with up to twice the starts and other random shakes. Of their 55 forms, 51 kept their energy within 0.05 eV. The other four differed by 0.3 to 0.5 eV (20 to 35% of r²SCAN's mean gap), two each way, so a search can miss a lower form. In cells four times as large, relaxed again in r²SCAN at the lower cutoff and with no new search, 55 formation energies moved by 0.13 eV, and 39 levels by 0.12 (root mean squares; both about 9% of that gap). Those of charged added O, of two holes and of two trapped electrons moved by up to 0.5. At the same structures, 16 r²SCAN levels differed in VASP by 0.04 eV, and 47 formation energies by 0.08 (root mean squares; 3 and 6% of that gap). From each method's conduction edge, 27 two-electron levels of added O, and of N, F or Cl in an O's place, lay on average 0.60 eV higher in r²SCAN than in the RPA with G₀W₀'s edge, and 0.42 higher in HSE06 (20 and 14% of G₀W₀'s gap). DD-PBE0's and HISS's differed from the RPA's by 2 and 4% of it (root mean squares).", "lab_check": "No energy or level of this defect in an amorphous film was compared with a measurement, so those and their trends with composition are unchecked. We found no sound measured energy of a peroxide of In, Ga or Zn. In crystals, the enthalpies of making Li₂O₂, SrO₂ and BaO₂ from their metals' oxides and O₂ were compared with measured ones, at 298 K and with r²SCAN's harmonic modes. HSE06's were too high by 0.29 eV for each added O (a root mean square; 49% of their size), which misses our bar of 0.2 eV, DD-PBE0's by 49%, HISS's by 41% and r²SCAN's by 27%. HSE06's changes between metals were off by 17% of the measured changes, within our bar of 50%. HSE06's gap of amorphous InGaZnO₄ is 21% under measured ones, and DD-PBE0's and HISS's are 8 to 9% over.", "cell": {"atoms": "Ga48 Zn24 O96", "side_Å": 12.8, "film's_density_g/cm³": 5.08}, "site": "cell 4, site 164, an O that was chosen beside its cell's widest void", "cell's_gap_eV": {"r²SCAN": 1.93, "HSE06": 3.16, "DD-PBE0": 4.5, "HISS": 4.12, "HSE06, relaxed": 3.23}, "calculated_static_permittivity_in_the_correction": 10.4, "charges": [{"charge": "0", "starting_structures": "28", "it_is": "a triplet O₂ molecule", "bonds": ["O–O at 1.206 Å"], "its_anions": [{"atom": "O", "its_metals_(and_how_many_O_each_has)": "none", "Bader_charge_e": 0.0, "spin": 0.97}, {"atom": "O", "its_metals_(and_how_many_O_each_has)": "none", "Bader_charge_e": -0.08, "spin": 0.9}], "from_the_chosen_site_Å": 2.23, "film's_change": {"furthest_move": "O by 0.38 Å"}, "atoms_within_3.5_Å_xyz": "O 0.39 0.44 0.12; O -0.39 -0.44 -0.12; O -1.56 2.07 0.00; O 2.14 -1.65 -0.09; O -0.19 -0.91 2.58; O 1.81 0.32 -2.24; Zn 1.45 -1.88 1.67; O -2.27 0.16 -2.10; Ga 2.97 -0.29 -1.00; Zn -3.02 0.93 -0.44; Zn 1.19 -2.70 -1.38; Zn -0.89 2.75 -1.60; Zn -2.09 -1.25 2.23; Ga -1.93 -1.62 -2.28; O -0.24 -2.18 -2.65; Ga 0.29 0.73 3.39", "its_own_atoms'_wavenumbers_cm⁻¹": [1577, 217, 202, 169, 132, 51], "formation_energy_eV": {"r²SCAN": 0.43, "HSE06": 0.81, "DD-PBE0": 0.76, "HISS": 0.69, "HSE06, relaxed": 0.79}, "to_add_for_a_free_energy_eV": {"against": "0.2 bar of O₂", "100 °C": 0.62, "250 °C": 0.85}}, {"charge": "−1", "starting_structures": "14", "it_is": "a superoxide ion", "bonds": ["O–O at 1.345 Å"], "its_anions": [{"atom": "O", "its_metals_(and_how_many_O_each_has)": "Zn at 2.01 Å (3 O), Ga at 2.16 Å (4 O)", "Bader_charge_e": -0.6, "spin": 0.25}, {"atom": "O", "its_metals_(and_how_many_O_each_has)": "none", "Bader_charge_e": -0.23, "spin": 0.65}], "from_the_chosen_site_Å": 2.5, "film's_change": {"furthest_move": "Zn by 0.79 Å", "move_over_0.5_Å": "1 Zn", "bonds_broken": "1 Zn–O"}, "its_own_atoms'_wavenumbers_cm⁻¹": [1088, 466, 264, 246, 186, 161], "highest_filled_Kohn–Sham_level,_where_it's_over_the_valence_edge_and_lies_at_the_defect,_from_the_conduction_edge_eV": {"r²SCAN": -0.9, "HSE06": -2.27, "DD-PBE0": -3.7, "HISS": -3.45, "HSE06, relaxed": -2.04}, "formation_energy_eV": {"r²SCAN": -0.18, "HSE06": -0.07, "DD-PBE0": -0.68, "HISS": -0.68, "HSE06, relaxed": -0.1}, "of_which_the_images'_correction_in_r²SCAN_eV": 0.14, "to_add_for_a_free_energy_eV": {"against": "0.2 bar of O₂", "100 °C": 0.7}}, {"charge": "−2", "starting_structures": "40", "it_is": "a peroxide ion", "bonds": ["O–O at 1.491 Å"], "its_anions": [{"atom": "O", "its_metals_(and_how_many_O_each_has)": "Ga at 1.90 Å (3 O), Zn at 2.03 Å (3 O)", "Bader_charge_e": -0.7}, {"atom": "O", "its_metals_(and_how_many_O_each_has)": "Ga at 2.05 Å (4 O), Zn at 2.08 Å (4 O), Zn at 2.16 Å (4 O), Zn at 2.41 Å (3 O)", "Bader_charge_e": -0.75}], "from_the_chosen_site_Å": 3.45, "film's_change": {"furthest_move": "Ga by 0.85 Å", "move_over_0.5_Å": "1 Ga, 1 Zn and 2 O", "bonds_broken": "1 Ga–O and 1 Zn–O"}, "atoms_within_3.5_Å_xyz": "O -0.26 0.69 -0.13; O 0.26 -0.69 0.13; Ga -0.99 0.20 -1.80; Zn -1.41 0.37 1.50; Zn 1.78 -0.36 1.51; Ga -1.03 -2.27 -0.07; Zn 1.75 -1.26 -1.34; O 0.16 0.66 2.58; O -2.08 -1.16 -1.20; O 0.37 -0.62 -2.68; O 2.80 -0.15 -0.17; O -1.78 -1.63 1.61; O 0.74 -2.95 -0.45; O -1.87 1.73 -2.15; O -3.14 1.00 0.75; O 1.29 -2.33 2.24", "its_own_atoms'_wavenumbers_cm⁻¹": [876, 549, 496, 354, 347, 280], "highest_filled_Kohn–Sham_level,_where_it's_over_the_valence_edge_and_lies_at_the_defect,_from_the_conduction_edge_eV": {"HSE06, relaxed": -2.67}, "formation_energy_eV": {"r²SCAN": -1.22, "HSE06": -1.29, "DD-PBE0": -2.45, "HISS": -2.22, "HSE06, relaxed": -1.36}, "of_which_the_images'_correction_in_r²SCAN_eV": 0.52, "to_add_for_a_free_energy_eV": {"against": "0.2 bar of O₂", "100 °C": 0.79}}], "between_the_charges'_forms_in_r²SCAN_Å": {"0 and −1": 0.6, "0 and −2": 1.6, "−1 and −2": 1.1}, "levels_from_the_conduction_edge_eV": {"(0/−2)": {"r²SCAN": -0.82, "HSE06": -1.05, "DD-PBE0": -1.6, "HISS": -1.46, "HSE06, relaxed": -1.08}, "(0/−1)": {"r²SCAN": -0.61, "HSE06": -0.88, "DD-PBE0": -1.44, "HISS": -1.37, "HSE06, relaxed": -0.9}, "(−1/−2)": {"r²SCAN": -1.04, "HSE06": -1.23, "DD-PBE0": -1.76, "HISS": -1.55, "HSE06, relaxed": -1.26}}, "correlation_energy_U,_the_second_electron's_level_less_the_first's_eV": {"r²SCAN": -0.43, "HSE06": -0.35, "DD-PBE0": -0.32, "HISS": -0.18, "HSE06, relaxed": -0.36}, "stablest_of_these_charges_at_the_conduction_edge,_before_any_hop": {"r²SCAN": "−2", "HSE06": "−2", "DD-PBE0": "−2", "HISS": "−2", "HSE06, relaxed": "−2"}, "those_methods_agree_on_it": true, "note_on_the_runs": "A run of rough relaxations has up to four, with the time of all and the steps of the longest.", "run_times": ["rough r²SCAN relaxations of a search, in our DFT code, 7 runs (170 atoms): 954 to 2,546 s each on 8 vCPUs (AMD EPYC, Intel Xeon).", "rough r²SCAN relaxations of a search, in our DFT code, 28 runs (168 to 170 atoms): 109 to 1,853 s each on 4 vCPUs (AMD EPYC, Intel Xeon).", "relaxations with a learned potential, and not DFT, 2 runs (170 atoms): 6 to 8 s each on one shared H100.", "r²SCAN relaxation and single point, in our DFT code (170 atoms): 248 s on 16 vCPUs (AMD EPYC).", "single points in HSE06, DD-PBE0, HISS, with the search for lower states, in our DFT code, 3 runs (170 atoms): 51 to 134 s each on one H100.", "HSE06 relaxation and single point, in our DFT code, 3 runs (170 atoms): 24 to 61 s each on one H100.", "r²SCAN force constants by finite differences, in our DFT code, 4 runs (168 to 170 atoms): 221 to 2,115 s each on 8 vCPUs (AMD EPYC, Intel Xeon).", "r²SCAN relaxation and single point, in our DFT code, 2 runs (170 atoms): 227 to 1,291 s each on 8 vCPUs (AMD EPYC, Intel Xeon).", "the molecule O₂ in each method, in our DFT code (2 atoms): 43 s on one H200.", "rough r²SCAN relaxations of a search, in our DFT code (168 atoms): 7 s on one H200.", "r²SCAN relaxation and single point, in our DFT code (168 atoms): 10 s on one H200.", "single points in HSE06, DD-PBE0, HISS, with the search for lower states, in our DFT code (168 atoms): 38 s on one H200.", "HSE06 relaxation and single point, in our DFT code (168 atoms): 18 s on one H200.", "single points in r²SCAN, HSE06, DD-PBE0, HISS, with the search for lower states, in our DFT code (168 atoms): 110 s on one H200.", "single points in HSE06, with the search for lower states, in our DFT code (168 atoms): 33 s on one H200."]}